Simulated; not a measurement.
{"formula": "La6RhPt5", "space_group": "C2/m", "property": "plasma frequency and Fermi velocity", "method": {"name": "r²SCAN", "program": "The DFT code and BoltzTraP2 26.3.1", "known_error": "In our tests on 28 metals, its plasma frequencies missed the measured ones by 13% in the median and were mostly too high, most of all in the magnets Fe and FeSn, at 1.7 and 2.6 times the measured."}, "notes": ["The sums over the Fermi surface are at 300 K, without spin–orbit coupling. The plasma frequency is Drude's, unscreened. All electrons are taken to have one mean free path λ, which isn't calculated. Correlations that make electrons heavier are left out."], "caution": "Some of these results are doubtful; see the notes after them.", "values": {"plasma_frequency_eV": 4.44, "rms_fermi_velocity_1e5_m_per_s": 6.2, "resistivity_times_mean_free_path_1e-16_ohm_m2": 16.6, "lowest_plasma_frequency_eV": 4.16, "highest_plasma_frequency_eV": 4.66, "resistivity_times_mean_free_path_along_best_axis_1e-16_ohm_m2": 15.5, "resistivity_times_mean_free_path_along_worst_axis_1e-16_ohm_m2": 18.1}, "structure": {"cell": {"a": 7.33, "b": 12.673, "c": 7.326, "beta": 109.52}, "sites": [["La", "4i", 0.2437, 0, 0.7511], ["La", "8j", 0.2449, 0.1632, 0.2456], ["Rh", "2a", 0, 0, 0], ["Pt", "2d", 0, 0.5, 0.5], ["Pt", "4g", 0, 0.3338, 0], ["Pt", "4h", 0, 0.1698, 0.5]], "relaxed_in": "r²SCAN", "starting_structure": "a calculated one from the Alexandria database"}, "ground_state": {"method": "r²SCAN", "program": "dft", "energy_above_hull_meV_per_atom": 46, "magnetic_order": "none"}, "notes_on_the_results": {"notes": ["The plasma frequency is 4.66 eV along b, 4.50 at 7° from a and 4.16 at 7° from the normal to the ab plane, with a root mean square of 4.44. On their own k-mesh, these sums have 0.53 states per eV and atom at the Fermi level.", "The resistivity times λ is 15.5 × 10⁻¹⁶ Ω m² along b, 16.2 at 7° from the normal to the bc plane and 18.1 at 7° from c, with a harmonic mean of 16.6.", "A check of the slopes at some points suggests that the interpolation makes the plasma frequency about 3% too low."]}, "run_times": {"this_property": ["r²SCAN single point with band energies, 27 runs (12 atoms, 135 k-points): from 20 s (bands at 77 k-points) to 1.9 min (bands at 929 k-points) on 16 vCPUs, summing to 24 min.", "BoltzTraP2, band interpolation and Boltzmann transport, 4 runs (12 atoms, 6 bands): from 5 s (77 irreducible k-points) to 14 s (1,411 irreducible k-points) on 4 vCPUs (AMD EPYC), summing to 31 s.", "BoltzTraP2, band interpolation and Boltzmann transport, 2 runs (12 atoms, 6 bands): 41 s (4,238 irreducible k-points) and 5.9 min (11,144 irreducible k-points) on 32 vCPUs (AMD EPYC).", "Together these used 9.8 vCPU-hours."]}}